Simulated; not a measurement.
{"material": "amorphous SiO₂/largely crystalline HfO₂ with an oxide layer of 75% Sc and 25% P", "family": "dipole layers between amorphous silica and largely crystalline hafnia", "design": {"dopant": "P", "codopant": "Sc", "share": 75}, "added_cations_1e14_per_cm2": {"P": 1.81, "Sc": 5.44}, "method": "Learned potentials made this structure. NEP89 quenched the two films, and PET-MAD relaxed them, and then, with every mass set to 25 u, melted the middle of the stack at 5000 K, held it at 3200 K for 4.5 ps, cooled it to 1400 K in 9 ps and then to 100 K, and relaxed it. r²SCAN at 500 eV (PAW, Γ point, dipole correction) then relaxed it for up to 12 steps, towards 0.12 eV/Å. Atoms tagged 0 stayed where the potentials put them, and those tagged 2 moved as one body. The undoped stacks' and crystalline oxides' values were calculated beforehand in the DFT code, with the same PAW files. A threshold shift is the vacuum step of a blank, which is the same stack with a layer of HfO₂, less this stack's. In trials with P alone, no chain of bonds joined the silica to the hafnia in 3 of 16 cells. The shift of such a cell is that of two separate faces with the oxide between them, and not of a bonded gate stack.", "check_against_measurements": "This method missed its check: for six elements, differences between mean shifts were 0.32 V off, where 0.25 was allowed and predicting no change gives 0.44. That supports a large change's direction, and not its size. The other quantities are unchecked. No measured shift was compared for P. Measured with Sc alone, in other stacks: −0.05 V for a whole film of its oxide, with fixed charge taken out (Adachi et al., ECS Transactions 11(4), 157, 2007).", "limits": "There is no silicon channel, gate metal or fixed charge, and the layer was put at the interface by hand. The potentials have no explicit long-range electrostatics. PET-MAD's energies favour large dipoles more than r²SCAN's do, so it probably exaggerates differences between layers. The slab's free faces can set its gap. The melt's height is fixed by an assumed volume for each oxide, which the added thickness mostly repeats.", "note": "This is one small glass. Its step scatters from glass to glass by 0.6 to 1.2 V, depending on the layer, so only the mean of many is a prediction. A state's shares are as the DFT code divides it among the atoms, and another division would give other shares.", "zero_of_the_shifts": "The blank only adds HfO₂ to HfO₂, which should shift nothing, yet its vacuum step lies 0.26 ± 0.05 V from that of the stack with no layer, for an unknown cause. So the zero of these shifts is unsure by about that much, and those from the blank were mostly more negative than the measured ones. This layer's mean shift is negative from the blank and positive from the stack with no layer, so the calculation doesn't show which way it moves a threshold.", "threshold_shift_of_all_cells_V": {"mean": -0.219, "standard_error": 0.077, "cells": 128, "mean_from_the_stack_with_no_layer": 0.046}, "r2SCAN": {"vacuum_step_hafnia_less_silica_eV": -2.237, "slab_gap_eV": 4.181, "highest_filled_state_shares": {"O": 0.94, "Si": 0.03, "Hf": 0.0, "Sc": 0.02, "P": 0.0}, "lowest_empty_state_shares": {"O": 0.4, "Si": 0.0, "Hf": 0.6, "Sc": 0.01, "P": 0.0}, "threshold_shift_V": 0.234, "largest_force_left_eV_per_angstrom": 0.093, "dopants": {"P": {"effective_coordination_number": 3.87, "oxygen_bond_angstrom": 1.531, "share_of_its_oxygens_on_Si": 0.25, "share_of_its_oxygens_on_Hf": 0.38}, "Sc": {"effective_coordination_number": 4.98, "oxygen_bond_angstrom": 2.095, "share_of_its_oxygens_on_Si": 0.35, "share_of_its_oxygens_on_Hf": 0.62}}, "Si_O_Si_bridges": 42, "oxygens_on_one_Si": 12, "O_O_bonds": 0}, "structure_from_the_learned_potentials": {"cell_angstrom": [10.5, 10.5, 30.0], "elements": "O O Si O Si Si Si O O O O Si O O O O O O O Si O Si O Si O Si Si O O Si O Si O O O O O Si O O Si O Si Si O O Si O O O O Si Si O O O Si O Si O O O O O O O O Si O Si Si O Hf O O Hf O Hf O O Hf O Hf O O O O O Hf Hf O O Hf O O O O Hf O O Hf O O O O O O O Hf Hf O O O O Hf O Hf O Hf Hf O O Hf Hf Hf O O Hf O O Hf O Hf O O O O Hf O Hf O O O O O O O O O Sc O O P O O Sc Sc P O O Sc Sc O O O Sc", "tags": "0111000110110110100101010110110110111100010001011111101100011000100111012211111112222121122112112121121111221221212222211222112122222111221121211111111111111111111111", "positions_angstrom": [[1.367, 3.552, 9.338], [0.77, 4.572, 11.607], [6.782, 5.038, 9.823], [3.979, 5.019, 12.168], [2.68, 0.043, 7.543], [1.785, 3.06, 7.842], [7.221, 2.867, 6.227], [4.496, 9.794, 13.454], [8.776, 8.486, 10.949], [1.906, 1.447, 7.775], [6.369, 9.429, 11.675], [4.966, 8.842, 12.236], [5.672, 4.278, 8.93], [3.717, 0.654, 15.565], [5.107, 7.365, 12.872], [3.459, 10.0, 8.889], [2.421, 3.436, 13.728], [0.466, 3.497, 6.917], [2.461, 7.602, 8.869], [3.88, 1.682, 16.812], [6.526, 1.433, 5.826], [0.658, 7.157, 17.333], [8.234, 2.994, 7.579], [7.731, 9.735, 10.854], [9.153, 5.465, 6.849], [5.308, 5.93, 12.195], [9.992, 0.828, 12.182], [6.089, 9.77, 7.06], [8.427, 2.87, 15.499], [6.083, 2.55, 13.996], [8.081, 5.749, 9.168], [10.392, 8.622, 11.128], [0.25, 1.958, 11.261], [5.876, 3.805, 6.44], [5.502, 9.288, 15.951], [5.411, 1.791, 17.266], [5.922, 6.113, 10.696], [1.255, 3.184, 10.907], [10.291, 7.312, 8.162], [7.688, 7.738, 7.637], [4.943, 3.433, 7.75], [0.238, 9.854, 12.126], [8.811, 6.591, 7.97], [9.366, 3.856, 6.697], [3.839, 0.305, 6.395], [3.872, 8.626, 11.034], [5.399, 0.698, 6.792], [2.796, 2.822, 11.289], [9.032, 5.06, 12.866], [6.473, 5.19, 13.038], [1.44, 5.747, 17.132], [0.089, 5.651, 12.592], [7.67, 4.275, 12.438], [5.242, 8.067, 8.85], [7.485, 4.009, 10.867], [0.575, 5.55, 14.148], [3.756, 8.474, 9.421], [8.5, 3.417, 5.307], [6.584, 8.789, 8.227], [4.839, 2.677, 12.995], [0.245, 7.135, 11.825], [1.533, 9.385, 7.246], [3.312, 3.668, 7.54], [7.314, 9.8, 9.276], [9.971, 1.321, 13.713], [0.505, 9.265, 9.639], [5.182, 1.82, 7.982], [4.988, 10.38, 14.892], [7.445, 2.861, 13.183], [3.505, 3.5, 12.576], [1.046, 8.33, 8.425], [8.518, 0.53, 11.46], [8.462, 9.623, 23.158], [4.964, 0.559, 24.685], [6.602, 6.517, 18.797], [1.568, 10.168, 18.73], [1.548, 9.353, 20.909], [4.995, 5.301, 19.304], [8.332, 9.331, 20.955], [6.484, 9.157, 18.85], [10.209, 2.804, 20.615], [10.209, 5.491, 22.877], [1.457, 4.372, 23.162], [3.212, 0.235, 22.874], [3.21, 5.483, 22.867], [0.725, 0.951, 17.298], [10.212, 0.24, 22.866], [7.921, 8.042, 15.16], [1.518, 5.406, 19.397], [6.711, 6.959, 24.259], [1.459, 0.557, 24.687], [5.044, 6.789, 20.824], [4.937, 0.048, 19.302], [1.457, 2.999, 24.636], [8.516, 6.832, 20.555], [1.384, 1.668, 19.984], [4.956, 3.001, 24.64], [9.831, 1.417, 15.718], [3.209, 2.957, 22.68], [10.164, 9.642, 19.23], [6.803, 2.614, 20.597], [8.458, 5.811, 24.693], [3.393, 9.204, 19.062], [1.476, 4.104, 21.104], [3.282, 6.41, 19.13], [3.232, 1.062, 18.24], [10.21, 8.214, 22.68], [6.71, 8.212, 22.676], [6.736, 7.894, 20.511], [10.211, 6.961, 24.265], [4.96, 5.81, 24.682], [5.009, 9.365, 21.021], [10.212, 2.964, 22.679], [8.484, 4.027, 20.995], [3.211, 6.956, 24.255], [3.21, 8.208, 22.671], [10.212, 1.707, 24.26], [6.712, 0.24, 22.869], [6.711, 1.705, 24.264], [3.106, 2.696, 20.608], [4.708, 1.528, 20.658], [8.462, 0.558, 24.686], [1.46, 9.622, 23.158], [3.211, 1.706, 24.264], [10.176, 8.088, 20.557], [4.947, 4.044, 20.953], [8.46, 8.253, 24.632], [3.247, 7.912, 20.596], [4.96, 8.251, 24.629], [8.462, 2.999, 24.634], [4.96, 4.368, 23.161], [6.711, 5.487, 22.87], [8.461, 4.374, 23.164], [10.37, 6.772, 18.765], [10.499, 3.939, 18.966], [2.944, 3.874, 19.026], [1.463, 8.251, 24.631], [4.962, 9.622, 23.158], [6.687, 1.085, 19.336], [8.291, 10.408, 18.924], [1.463, 5.81, 24.688], [1.399, 6.837, 20.811], [6.706, 2.961, 22.683], [8.466, 1.174, 17.345], [8.782, 1.519, 20.305], [4.994, 4.685, 17.326], [0.381, 3.3, 16.037], [3.92, 5.306, 15.12], [8.453, 8.765, 17.39], [9.38, 4.605, 15.511], [8.418, 4.811, 17.18], [6.793, 3.837, 19.045], [5.2, 5.03, 15.854], [2.949, 2.96, 16.495], [6.132, 1.055, 14.6], [2.05, 4.493, 15.253], [1.404, 2.733, 17.781], [9.078, 8.568, 15.965], [10.075, 7.334, 16.103], [1.422, 8.534, 17.54], [8.373, 5.315, 19.099], [7.177, 2.84, 17.129], [5.889, 3.654, 15.296], [6.17, 6.18, 15.759], [9.784, 9.803, 15.498], [6.564, 7.903, 16.777]]}, "structure_after_r2SCAN": {"cell_angstrom": [10.5, 10.5, 30.0], "elements": "O O Si O Si Si Si O O O O Si O O O O O O O Si O Si O Si O Si Si O O Si O Si O O O O O Si O O Si O Si Si O O Si O O O O Si Si O O O Si O Si O O O O O O O O Si O Si Si O Hf O O Hf O Hf O O Hf O Hf O O O O O Hf Hf O O Hf O O O O Hf O O Hf O O O O O O O Hf Hf O O O O Hf O Hf O Hf Hf O O Hf Hf Hf O O Hf O O Hf O Hf O O O O Hf O Hf O O O O O O O O O Sc O O P O O Sc Sc P O O Sc Sc O O O Sc", "tags": "0111000110110110100101010110110110111100010001011111101100011000100111012211111112222121122112112121121111221221212222211222112122222111221121211111111111111111111111", "positions_angstrom": [[1.367, 3.552, 9.338], [0.825, 4.554, 11.596], [6.786, 5.043, 9.809], [4.038, 5.013, 12.101], [2.68, 0.043, 7.543], [1.785, 3.06, 7.842], [7.221, 2.867, 6.227], [4.536, 9.825, 13.433], [8.792, 8.489, 10.952], [1.906, 1.447, 7.775], [6.396, 9.424, 11.674], [4.987, 8.853, 12.221], [5.672, 4.278, 8.93], [3.85, 0.747, 15.524], [5.115, 7.374, 12.854], [3.459, 10.0, 8.889], [2.511, 3.471, 13.682], [0.466, 3.497, 6.917], [2.461, 7.602, 8.869], [4.054, 1.818, 16.722], [6.526, 1.433, 5.826], [0.845, 7.297, 17.181], [8.234, 2.994, 7.579], [7.747, 9.737, 10.845], [9.153, 5.465, 6.849], [5.349, 5.949, 12.167], [10.025, 0.836, 12.131], [6.089, 9.77, 7.06], [8.589, 3.001, 15.377], [6.171, 2.578, 13.912], [8.081, 5.749, 9.168], [10.405, 8.637, 11.112], [0.289, 1.938, 11.193], [5.876, 3.805, 6.44], [5.611, 9.351, 15.901], [5.582, 1.862, 17.218], [5.95, 6.139, 10.67], [1.297, 3.166, 10.891], [10.291, 7.312, 8.162], [7.688, 7.738, 7.637], [4.943, 3.433, 7.75], [0.256, 9.858, 12.119], [8.811, 6.591, 7.97], [9.366, 3.856, 6.697], [3.839, 0.305, 6.395], [3.88, 8.644, 11.032], [5.399, 0.698, 6.792], [2.841, 2.796, 11.253], [9.106, 5.094, 12.845], [6.538, 5.226, 12.997], [1.637, 5.892, 16.988], [0.161, 5.679, 12.529], [7.739, 4.315, 12.402], [5.242, 8.067, 8.85], [7.518, 4.029, 10.843], [0.68, 5.628, 14.073], [3.756, 8.474, 9.421], [8.5, 3.417, 5.307], [6.584, 8.789, 8.227], [4.918, 2.688, 12.926], [0.295, 7.144, 11.758], [1.533, 9.385, 7.246], [3.312, 3.668, 7.54], [7.314, 9.8, 9.276], [10.033, 1.399, 13.633], [0.505, 9.265, 9.639], [5.182, 1.82, 7.982], [5.084, 10.431, 14.836], [7.531, 2.887, 13.114], [3.575, 3.497, 12.51], [1.046, 8.33, 8.425], [8.544, 0.532, 11.437], [8.663, 9.743, 23.007], [5.165, 0.678, 24.534], [6.791, 6.647, 18.646], [1.754, 10.297, 18.593], [1.751, 9.485, 20.767], [5.187, 5.43, 19.165], [8.522, 9.462, 20.809], [6.669, 9.282, 18.692], [10.407, 2.95, 20.468], [10.41, 5.611, 22.725], [1.658, 4.492, 23.011], [3.413, 0.355, 22.722], [3.411, 5.602, 22.716], [0.901, 1.094, 17.189], [10.413, 0.36, 22.714], [8.09, 8.212, 15.038], [1.72, 5.556, 19.253], [6.913, 7.078, 24.107], [1.661, 0.677, 24.535], [5.244, 6.91, 20.681], [5.136, 0.206, 19.126], [1.658, 3.119, 24.485], [8.709, 6.97, 20.398], [1.561, 1.808, 19.865], [5.158, 3.12, 24.489], [9.994, 1.553, 15.619], [3.41, 3.076, 22.529], [10.362, 9.78, 19.106], [7.001, 2.75, 20.456], [8.66, 5.931, 24.541], [3.592, 9.353, 18.914], [1.677, 4.247, 20.957], [3.481, 6.557, 18.991], [3.381, 1.238, 18.151], [10.411, 8.334, 22.528], [6.912, 8.332, 22.524], [6.922, 8.031, 20.358], [10.412, 7.081, 24.113], [5.162, 5.929, 24.53], [5.212, 9.491, 20.866], [10.413, 3.084, 22.527], [8.676, 4.164, 20.853], [3.413, 7.076, 24.104], [3.412, 8.328, 22.52], [10.413, 1.827, 24.109], [6.914, 0.359, 22.717], [6.913, 1.825, 24.112], [3.293, 2.821, 20.454], [4.885, 1.652, 20.508], [8.663, 0.677, 24.535], [1.662, 9.742, 23.006], [3.412, 1.825, 24.113], [10.367, 8.213, 20.407], [5.154, 4.166, 20.807], [8.661, 8.372, 24.48], [3.455, 8.056, 20.442], [5.161, 8.37, 24.478], [8.664, 3.119, 24.482], [5.161, 4.488, 23.01], [6.913, 5.607, 22.719], [8.662, 4.494, 23.012], [10.568, 6.917, 18.616], [10.692, 4.095, 18.826], [3.136, 4.019, 18.891], [1.664, 8.371, 24.479], [5.163, 9.742, 23.006], [6.897, 1.178, 19.274], [8.487, 10.534, 18.79], [1.664, 5.93, 24.536], [1.591, 6.978, 20.668], [6.907, 3.08, 22.531], [8.624, 1.316, 17.227], [9.003, 1.661, 20.141], [5.161, 4.812, 17.198], [0.546, 3.43, 15.934], [4.108, 5.399, 14.97], [8.642, 8.881, 17.28], [9.548, 4.728, 15.372], [8.599, 4.943, 17.051], [6.985, 3.957, 18.899], [5.379, 5.128, 15.72], [3.147, 3.104, 16.387], [6.236, 1.09, 14.532], [2.215, 4.62, 15.146], [1.581, 2.877, 17.654], [9.256, 8.704, 15.85], [10.245, 7.463, 15.967], [1.605, 8.673, 17.398], [8.568, 5.436, 18.957], [7.358, 2.979, 16.989], [6.015, 3.705, 15.207], [6.376, 6.254, 15.624], [9.985, 9.934, 15.421], [6.747, 7.996, 16.675]]}, "run_times": ["melt and quench of 2 cells with the learned potential PET-MAD, 64 runs (166 atoms): 2,189 to 5,757 s each on 4 vCPUs (AMD EPYC, Intel Xeon).", "r²SCAN relaxation, 128 runs (166 atoms): 149 to 872 s each on 16 vCPUs (AMD EPYC, Intel Xeon).", "HSE06 single point, 4 runs (166 atoms): 520 to 951 s each on 16 vCPUs (AMD EPYC, Intel Xeon)."]}